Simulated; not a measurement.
{"formula": "Cs3BiO4", "space_group": "P-1", "property": "relaxed structure and formation energy", "method": {"name": "r²SCAN", "program": "dft", "known_error": "On oxides and halides in our tests, it missed measured formation enthalpies by 0.07 eV per atom and volumes by 1% on average. Its competing phases and elements may have used any of our builds. Put on one zero, their energies agreed within 0.13 meV per atom in nine of ten, but about one magnetic run in fifty ended in another state."}, "notes": ["DFT took every step of the relaxation. No distortion of lower symmetry was looked for, except any that an order of spins or orbitals brings, so the crystal may be unstable against one.", "The values with spin–orbit coupling rest on a further run, with no atom moved. All the others leave it out. In our tests on four compounds of Pb, formation energies lay 0.12 eV per atom below measured enthalpies on average without the coupling, and 0.03 below with it.", "The hull is built from a list of measured and predicted phases of these elements, in the same method. Most of those were relaxed by a learned potential and then loosely by DFT, which in a few left the potential's cell as it was.", "Without spin–orbit coupling, which lowers free atoms of Tl, Pb, Bi and Po, the cohesive energy is too high.", "A label such as Cs1 counts that element's sites, in the structure's order.", "The formation energy is relative to bcc Cs, rhombohedral Bi and O₂ molecules.", "The gap in r²SCAN is typically 20 to 30% too narrow, by our tests."], "caution": "Some of these results are doubtful; see the notes after them.", "values": {"formation_energy_eV_per_atom": -1.39, "energy_above_hull_meV_per_atom": 0, "cohesive_energy_eV_per_atom": 3.35, "band_gap_eV": 1.98, "gap_is_direct": false, "least_direct_gap_eV": 2.05, "density_g_per_cm3": 5.8, "volume_Å3_per_atom": 24.03, "magnetic_order": "none", "formation_energy_with_spin_orbit_eV_per_atom": -1.339, "band_gap_with_spin_orbit_eV": 2.01, "least_direct_gap_with_spin_orbit_eV": 2.07, "dimensions_of_bonding": 3, "is_polar": false, "nearest_neighbours_Å": {"Bi–O": 2.03, "Cs–O": 2.91}, "neighbours": {"Cs1": "7 O (6 at 3.03 to 3.33 and 1 at 3.73 Å) [1 more O at 4.26 Å]", "Cs2": "7 O at 3.05 to 3.84 Å and 2 Cs at 3.76 and 3.81 Å [2 more O at 4.57 to 4.60 Å]", "Cs3": "5 O (1 at 2.91, 1 at 2.96 and 3 at 2.98 Å) [distorted CsO₅ trigonal bipyramid]", "Bi": "5 O at 2.03 to 2.29 Å [BiO₅ trigonal bipyramid]", "O1 and O2": "1 Bi at 2.03 to 2.05 Å and 5 Cs at 2.98 to 3.46 Å", "O3": "2 Bi at 2.10 and 2.29 Å (104° apart) and 4 Cs (3 at 2.96 to 3.33 and 1 at 3.84 Å)", "O4": "1 Bi at 2.03 Å and 5 Cs (4 at 2.91 to 3.16 and 1 at 3.73 Å)"}, "shortest_distances_of_other_pairs_Å": {"Bi–Bi": 3.47, "Cs–Cs": 3.75, "Cs–Bi": 3.87}, "lowest_mixture_of_other_formulas": [{"formula": "Cs3BiO3", "space_group": "P2_13", "share_of_atoms": 0.583, "formation_energy_eV_per_atom": -1.483, "structure_is_from": "the Materials Project"}, {"formula": "CsO2", "space_group": "C2/c", "share_of_atoms": 0.25, "formation_energy_eV_per_atom": -0.957, "structure_is_from": "our own calculations"}, {"formula": "CsBiO2", "space_group": "C2/c", "share_of_atoms": 0.167, "formation_energy_eV_per_atom": -1.454, "structure_is_from": "the Materials Project"}], "energy_above_that_mixture_meV_per_atom": -43}, "structure": {"cell": {"a": 6.941, "b": 7.271, "c": 8.371, "alpha": 105.91, "beta": 94.72, "gamma": 106.16}, "sites": [["Cs", "2i", 0.1594, 0.2663, 0.4426], ["Cs", "2i", 0.1701, 0.2678, 0.9571], ["Cs", "2i", 0.3287, 0.7305, 0.8191], ["Bi", "2i", 0.3525, 0.8046, 0.3254], ["O", "2i", 0.0733, 0.5915, 0.2834], ["O", "2i", 0.286, 0.9505, 0.1646], ["O", "2i", 0.3335, 0.9569, 0.5735], ["O", "2i", 0.4949, 0.3962, 0.7499]], "relaxed_in": "r²SCAN", "before_relaxation": {"source": "a guess, made by putting other elements into another crystal's structure, and relaxing or resizing it with learned potentials", "space_group": "P-1", "cell": {"a": 6.999, "b": 7.206, "c": 8.331, "alpha": 103.55, "beta": 96.68, "gamma": 105.75}, "sites": [["Cs", "2i", 0.1484, 0.2642, 0.4557], ["Cs", "2i", 0.1624, 0.2697, 0.9758], ["Cs", "2i", 0.3319, 0.7275, 0.8286], ["Bi", "2i", 0.3557, 0.8107, 0.3216], ["O", "2i", 0.0822, 0.5895, 0.2785], ["O", "2i", 0.2819, 0.9695, 0.1659], ["O", "2i", 0.334, 0.9464, 0.5682], ["O", "2i", 0.4846, 0.3753, 0.7672]]}}, "notes_on_the_results": {"notes": ["Through its 5 O, Bi shares an edge with 1 Bi. That count leaves out Cs.", "Started from a learned potential's guess instead, DFT relaxes the crystal into another form, which isn't clearly lower.", "Learned potentials relaxed some other structures of this formula and put them higher, and DFT didn't calculate them, so one may still be lower.", "No moments survive from a start with parallel spins.", "The band gap is indirect, from the zone-boundary point k = (0, 0.5, 0) to Γ. The least direct gap lies at Γ. Here k is in the reciprocal axes of the conventional cell."]}, "run_times": {"relaxation_and_ground_state": ["The learned potential PET-MAD, first guess at the structure, which DFT may not use (16 atoms): 26 s on 4 vCPUs (AMD EPYC).", "r²SCAN single point, 4 runs (16 atoms): from 6 s (30 k-points, spin-polarised) to 29 s (120 k-points) on 16 vCPUs (Intel Xeon), summing to 61 s.", "r²SCAN single point (16 atoms, 18 k-points): 10 s on 4 vCPUs (Intel Xeon).", "r²SCAN relaxation, 3 runs (16 atoms): from 7 s (18 k-points, 6 steps) to 12 s (36 k-points, 7 steps) on 16 vCPUs (Intel Xeon), summing to 26 s.", "r²SCAN single point with band energies, 3 runs (16 atoms, 36 k-points): from 7 s (bands at 15 k-points) to 14 s (bands at 105 k-points) on 16 vCPUs (Intel Xeon), summing to 30 s.", "r²SCAN+SOC single point with band energies (16 atoms, 18 k-points, bands at 14 k-points): 17 s on 16 vCPUs (Intel Xeon).", "Together these used 38 vCPU-minutes."]}}